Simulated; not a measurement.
{"formula": "MgZnO2", "space_group": "R-3m", "property": "self-trapping of a carrier as a small polaron", "of": {"carrier": "electron"}, "method": {"name": "r²SCAN supercell at one k-point, searched from several distortions in PBEsol, with the carrier's self-interaction avoided by taking its energy from an orbital of the distorted, neutral cell and its forces from a run with a twentieth of it", "program": "VASP 6.6.1, with our DFT code for the permittivities", "known_error": "In 34 cases in oxides and halides, of which only three were free holes, it agreed with measurement on whether a carrier traps itself."}, "notes": ["A starting distortion around a single atom was calculated for Zn, and for no other element.", "The remaining notes are on the crystal's structure and ground state.", "The gap in r²SCAN is typically 20 to 30% too narrow, by our tests."], "structure": {"cell": {"a": 3.001, "c": 14.626}, "sites": [["Mg", "3a", 0, 0, 0], ["Zn", "3b", 0, 0, 0.5], ["O", "6c", 0, 0, 0.2523]], "relaxed_in": "r²SCAN", "starting_structure": "a calculated one from the Alexandria database"}, "values": {"trapping_energy_eV": 0.0}, "ground_state": {"method": "r²SCAN", "program": "our DFT code", "energy_above_hull_meV_per_atom": 50, "magnetic_order": "none"}, "notes_on_the_results": {"notes": ["The supercell has 80 atoms, and its images lie 9.9 Å apart. In that cell, at one mean-value k-point, away from Γ, VASP relaxed two starting distortions with PBEsol, in which none bound the electron, and then the likeliest of them with r²SCAN. In r²SCAN, at that k-point, the undistorted cell's lowest empty orbital is 52% on O, 36% on Zn and 12% on Mg, counting only what lies within spheres about the atoms, which would miss much of it if it is s-like.", "No self-trapped electron was found. From the likeliest starting structure it spread too far to count as localised in both functionals, even when the forces that it exerts on the atoms were artificially increased. So the trapping energy is given as 0. A large polaron, wider than the cell, isn't ruled out."]}, "run_times": {"this_property": ["Our DFT code, r²SCAN single point (4 atoms, 256 k-points): 5 s on 4 vCPUs (AMD EPYC).", "Our DFT code, r²SCAN DFPT Γ-point phonons, permittivity and Born charges with their ground state (4 atoms, 256 k-points, further k-points of its own for the field's response): 10 s on 4 vCPUs (AMD EPYC).", "pydefect, finite-size charge corrections: 2 s on 4 vCPUs (Intel Xeon)."]}}